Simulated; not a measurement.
{"formula": "AgNiF4", "space_group": "Cmmm", "property": "band gap", "method": {"name": "HSE06, without phonons or spin–orbit coupling", "program": "dft", "known_error": "In our tests on 44 magnetic insulators of 3d metals, HSE06 missed the measured gap, mostly an edge of absorption, by 0.7 eV on average, and was usually too wide."}, "notes": ["The least direct gap is taken within one spin.", "HSE06 can hold up moments and open a false gap in a compound that is really a metal, as many with one d electron or a mixed valence are.", "Coordinates of k are in the reciprocal axes of the conventional cell.", "The remaining notes are on the crystal's structure and ground state.", "r²SCAN+U can choose the wrong magnetic order, or give one to a crystal that really has none."], "caution": "The crystal's structure or ground state is in some doubt; see the notes after the results.", "values": {"band_gap_eV": 0.94, "gap_type": "indirect", "valence_top_at": "zone-boundary point k = (0.5, 0.5, 0.5)", "conduction_bottom_at": "zone-boundary point k = (0, 1, 0)", "least_direct_gap_eV": 1.38, "least_direct_gap_at": "zone-boundary point k = (0, 1, 0)", "sizes_of_the_largest_moments_within_atomic_spheres_μB": {"Ni": 1.71, "Ag": 0.62}}, "structure": {"cell": {"a": 6.764, "b": 7.072, "c": 3.21}, "sites": [["Ag", "2a", 0, 0, 0], ["Ni", "2c", 0.5, 0, 0.5], ["F", "4g", 0.3119, 0, 0], ["F", "4j", 0, 0.2279, 0.5]], "relaxed_in": "r²SCAN+U (U = 2.4 eV on Ni)", "starting_structure": "a calculated one from the Open Quantum Materials Database"}, "ground_state": {"method": "r²SCAN+U", "program": "dft", "energy_above_hull_meV_per_atom": 68, "band_gap_eV": 0.0, "magnetic_order": "ferrimagnetic"}, "notes_on_the_results": {"notes": ["Both edges belong to the majority spin.", "The structure was relaxed as a metal's, since r²SCAN+U leaves it no gap.", "The remaining notes are on the crystal's structure and ground state.", "Another structure of this formula, one from Alexandria in space group P2_1/c, lies 45 meV per atom below the crystal.", "The crystal comes out as a metal with its U, which suits insulators: a U favours moments, and an order of charges or orbitals that would open a gap can be missed."]}, "run_times": {"this_property": ["HSE06 single point with band energies, 3 runs (6 atoms, 216 k-points, spin-polarised): from 29 s (bands at 4 k-points) to 44 s (bands at 8 k-points) on 16 vCPUs (Intel Xeon), summing to 1.8 min.", "PBEsol+U single point, 2 runs (6 atoms, 45 k-points, spin-polarised): 6 to 9 s each on 4 vCPUs (Intel Xeon).", "PBEsol+U search for the lowest filling of the orbitals (6 atoms, 45 k-points, spin-polarised, light settings): 14 s on 4 vCPUs (Intel Xeon).", "Together these used 31 vCPU-minutes."]}}